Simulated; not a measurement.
{"formula": "YAg2F6", "space_group": "C2/m", "property": "phonon spectrum", "method": {"name": "harmonic phonons by finite displacements in r²SCAN", "program": "Our DFT code for the forces and phonopy 4.13 for the interpolation, with our own scripts for the force constants and sums", "known_error": "In our tests of r²SCAN, 11 of 136 crystals with a measured structure had an imaginary mode, and in 7 crystals whose lowest mode was at 20i to 73i cm⁻¹, VASP's lay within 9 cm⁻¹ of it."}, "notes": ["The force constants are from frozen waves at 6 distinct wavevectors, on a superlattice that is at least 7 Å across.", "The LO–TO splitting is from Born charges and ε∞ found by perturbation theory in our DFT code with PBEsol+U, on the crystal as relaxed in PBEsol+U, with a U of 5 eV on Ag, so the longitudinal modes and the highest frequency are less sure than the rest.", "The zone's boundary is listed only where a wave doubles the cell.", "The dispersion's lines are in the reciprocal axes of the conventional cell, and run from Γ up to the wave that doubles the primitive cell. A point with * is interpolated, which is least sure for the lowest branches, and can make a real mode imaginary. At ζ = 0 the longitudinal modes have their shift for that direction. On a superlattice under 10 Å across, a low mode with * can be off by half or more, as one was in our test of HfVGe.", "A negative frequency is an imaginary one.", "Wavevectors q are in the reciprocal axes of the conventional cell.", "The remaining notes are on the crystal's structure and ground state.", "r²SCAN can choose the wrong magnetic order, or give one to a crystal that really has none."], "caution": "Some of these results are doubtful; see the notes after them.", "structure": {"cell": {"a": 12.171, "b": 3.944, "c": 7.149, "beta": 124.89}, "sites": [["Ag", "4i", 0.1753, 0, 0.6305], ["Y", "2a", 0, 0, 0], ["F", "4i", 0.0237, 0, 0.7069], ["F", "4i", 0.2035, 0, 0.3305], ["F", "4i", 0.3864, 0, 0.9633]], "relaxed_in": "r²SCAN", "starting_structure": "a calculated one from the Alexandria database"}, "values": {"has_imaginary_modes": true, "most_imaginary_frequency_cm-1": -31, "most_imaginary_at": "q = (1, 0, 0)", "highest_frequency_cm-1": 446, "optical_frequencies_at_gamma_cm-1": [46, 64, 83, 94, 120, 142, 165, 170, 184, 193, 218, 220, 231, 246, 254, 270, 291, 304, 315, 338, 349, 350, 354, 440], "frequencies_at_zone_boundary_cm-1": {"q = (1, 0, 0)": [-31, 52, 55, 60, 87, 89, 102, 107, 126, 140, 152, 165, 185, 225, 228, 236, 261, 264, 300, 309, 312, 326, 331, 335, 354, 375, 443], "q = (1, 0, 1/2)": [-19, 48, 68, 82, 83, 90, 116, 124, 131, 132, 140, 206, 214, 216, 227, 252, 265, 265, 290, 301, 316, 316, 336, 346, 347, 393, 426], "q = (1/2, 1/2, 0)": [22, 51, 62, 74, 98, 101, 106, 134, 154, 161, 167, 177, 197, 199, 223, 228, 257, 267, 267, 296, 319, 323, 335, 354, 359, 366, 443], "q = (1/2, 1/2, 1/2)": [46, 63, 69, 84, 92, 105, 120, 121, 129, 134, 159, 174, 188, 210, 235, 241, 256, 267, 285, 287, 319, 325, 330, 343, 365, 396, 434], "q = (0, 0, 1/2)": [46, 59, 62, 66, 76, 84, 108, 129, 130, 144, 147, 172, 176, 224, 240, 242, 248, 264, 283, 301, 325, 328, 328, 349, 352, 430, 438]}, "dispersion_cm-1": {"(ζ, 0, 0)": {"ζ = 0": [0, 0, 0, 64, 83, 94, 113, 120, 142, 167, 170, 193, 218, 220, 222, 238, 246, 256, 275, 304, 315, 336, 338, 349, 355, 430, 440], "ζ = 1/2*": [26, 44, 68, 69, 77, 88, 99, 112, 134, 141, 160, 180, 199, 221, 226, 236, 242, 269, 281, 309, 319, 328, 336, 341, 363, 399, 443], "ζ = 1": [-31, 52, 55, 60, 87, 89, 102, 107, 126, 140, 152, 165, 185, 225, 228, 236, 261, 264, 300, 309, 312, 326, 331, 335, 354, 375, 443]}, "(0, ζ, 0)": {"ζ = 0": [0, 0, 0, 46, 64, 83, 94, 120, 160, 165, 170, 184, 193, 220, 231, 246, 254, 270, 291, 301, 304, 338, 349, 350, 355, 363, 440], "ζ = 1/2*": [-13, 56, 66, 82, 83, 95, 111, 112, 131, 144, 172, 174, 196, 202, 213, 246, 256, 266, 274, 311, 312, 325, 327, 354, 354, 372, 445], "ζ = 1": [-31, 52, 55, 60, 87, 89, 102, 107, 126, 140, 152, 165, 185, 225, 228, 236, 261, 264, 300, 309, 312, 326, 331, 335, 354, 375, 443]}, "(0, 0, ζ)": {"ζ = 0": [0, 0, 0, 64, 77, 83, 94, 120, 142, 170, 175, 187, 193, 218, 220, 245, 246, 254, 278, 304, 315, 321, 338, 349, 355, 431, 440], "ζ = 1/4*": [26, 34, 65, 65, 79, 85, 89, 123, 137, 154, 171, 177, 187, 220, 222, 244, 246, 267, 277, 301, 319, 322, 335, 350, 355, 430, 439], "ζ = 1/2": [46, 59, 62, 66, 76, 84, 108, 129, 130, 144, 147, 172, 176, 224, 240, 242, 248, 264, 283, 301, 325, 328, 328, 349, 352, 430, 438]}}, "density_of_states": {"bin_width_cm-1": 25, "percent_of_modes": [1, 4, 9, 8, 8, 6, 7, 5, 7, 7, 6, 5, 9, 7, 6, 2, 1, 4], "percent_imaginary": 0.2}, "mean_frequency_cm-1": null, "zero_point_energy_meV_per_atom": null, "vibrational_entropy_J_per_K_mol_atoms": null, "isochoric_heat_capacity_J_per_K_mol_atoms": null}, "ground_state": {"method": "r²SCAN", "program": "our DFT code", "energy_above_hull_meV_per_atom": 95, "magnetic_order": "ferromagnetic", "kind_of_order_is_decided_in_this_method": false}, "notes_on_the_results": {"notes": ["There are imaginary modes at 2 of the 6 wavevectors that were calculated. The lowest calculated mode is 31i cm⁻¹ at the zone-boundary point q = (1, 0, 0). It has 70% of its kinetic energy on F, 15% on Y and 15% on Ag. F moves furthest. So the crystal would distort at 0 K, unless zero-point motion prevents it. Heat can make such a structure stable, which harmonic phonons can't show.", "The optical frequencies at Γ are without the shift of the longitudinal modes, which takes none above the highest.", "The sums over the modes don't count as values, since they need every mode to be real. With every imaginary mode, which is 0.2% of all, taken as a real one of the same size, the sums over the zone give a mean frequency of 213 cm⁻¹, a zero-point energy of 39.6 meV per atom, and at 298 K an entropy of 30.3 and a heat capacity of 22.4 J/(K·mol of atoms).", "The forces are those of its calculated ferromagnetic order at 0 K.", "The remaining notes are on the crystal's structure and ground state.", "The magnetic order is undecided, since the lowest states are too close to rank with confidence.", "The gap depends on the order: in r²SCAN and on the same k-points, another state, with opposed spins and no net moment, has a gap that is 0.09 eV wider.", "Without a U, the gap in r²SCAN of a compound with moments on an open d shell can be several times too narrow."]}, "run_times": {"this_property": ["Our DFT code, r²SCAN single point, 81 runs (spin-polarised): from 29 s (9 atoms, 384 k-points) to 1.9 min (18 atoms, 192 k-points) on 16 vCPUs (Intel Xeon), summing to 91 min.", "Our DFT code, PBEsol+U single point, 6 runs (9 atoms, spin-polarised): from 7 s (45 k-points, light settings) to 31 s (360 k-points) on 4 vCPUs (Intel Xeon), summing to 86 s.", "Our DFT code, PBEsol+U search for the lowest filling of the orbitals, 2 runs (9 atoms, 24 k-points, spin-polarised, light settings): 7 s each on 4 vCPUs (Intel Xeon).", "Our DFT code, PBEsol+U relaxation (9 atoms, 135 k-points, spin-polarised, 6 steps): 15 s on 16 vCPUs (Intel Xeon).", "Our DFT code, PBEsol+U single point with band energies (9 atoms, 288 k-points, bands at 256 k-points, spin-polarised): 23 s on 16 vCPUs (Intel Xeon).", "Our DFT code, PBEsol+U single point with band energies (9 atoms, 288 k-points, bands at 29 k-points, spin-polarised): 26 s on 4 vCPUs (Intel Xeon).", "Our DFT code, PBEsol+U DFPT permittivity and Born charges with their ground state (9 atoms, 288 k-points, further k-points of its own for the field's response, spin-polarised): 82 s on 16 vCPUs (Intel Xeon).", "phonopy, phonon spectrum and thermal properties from given force constants (9 atoms): 3 s on 4 vCPUs (AMD EPYC).", "phonopy, phonon density of states from given force constants (9 atoms): 2 s on 4 vCPUs (AMD EPYC).", "phonopy, phonon dispersion from given force constants (9 atoms): 2 s on 4 vCPUs (AMD EPYC).", "Together these used 25 vCPU-hours."]}}